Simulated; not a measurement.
{"formula": "ReCl6", "space_group": "R-3", "property": "Bader charges", "method": {"name": "r²SCAN+rVV10, with Bader's analysis of the density", "program": "our DFT code", "known_error": "In our tests on over 100 crystals, our DFT code's and VASP's mean charges of an element differed by 0.01 e in the median, and by about 0.3 e at most, in perchlorates, where our DFT code's match a calculation with all the electrons."}, "notes": ["A Bader charge is not an oxidation state: in a salt it's usually smaller, and in an alloy it also counts how the atoms share the space.", "Our own script averages the atoms' charges, and gives any maximum of the density on a bond between two like atoms of a non-metal or metalloid to those atoms.", "Electrons between the atoms, as in an electride, count as an atom's unless the density has a maximum there.", "The values leave out spin–orbit coupling.", "The remaining notes are on the crystal's structure and ground state.", "The crystal's molecules are separate and have unpaired electrons, so the run could miss a gap that needs those to stay on their own molecules, or the molecules to distort or pair up.", "Without a U, r²SCAN+rVV10 can turn an insulating oxide or halide with moments into a metal.", "The magnetic orders were compared without spin–orbit coupling, which is strong on Re, and can change which is lowest.", "r²SCAN+rVV10 can give a metal moments that are too large, or that the real one lacks, and can choose the wrong order."], "caution": "The crystal's structure or ground state is in some doubt; see the notes after the results.", "values": {"mean_charges_e": {"Re": 2.1, "Cl": -0.35}, "mean_basin_volumes_Å3": {"Re": 11.7, "Cl": 25.7}}, "structure": {"cell": {"a": 5.942, "c": 16.279}, "sites": [["Re", "3a", 0, 0, 0], ["Cl", "18f", 0.0049, 0.3163, 0.0806]], "relaxed_in": "r²SCAN+rVV10", "starting_structure": "a calculated one from the Materials Project"}, "ground_state": {"method": "r²SCAN+rVV10", "program": "our DFT code", "energy_above_hull_meV_per_atom": 0, "magnetic_order": "ferromagnetic"}, "notes_on_the_results": {"notes": ["The remaining notes are on the crystal's structure and ground state.", "The Re ions lie on a symmetry axis and, by a rough count from the net moment, may have their d level partly filled. Uniform strains that split it led to no clearly lower state, but no run started from a Jahn–Teller distortion that alternates from ion to ion. So r²SCAN+rVV10 could have missed a gap that needs such a distortion, or an order of the orbitals or charges."]}, "run_times": {"this_property": ["Our DFT code, r²SCAN+rVV10 single point with Bader charges (7 atoms, 784 k-points, spin-polarised): 30 s on 16 vCPUs (AMD EPYC)."]}}